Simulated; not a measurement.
{"formula": "MgSe", "space_group": "P6_3/m", "property": "spin–orbit splittings at the band edges", "method": {"name": "r²SCAN with spin–orbit coupling", "program": "dft", "known_error": "In our tests on 11 semiconductors with no atom heavier than tellurium, r²SCAN's split-off energies were typically 5% under the measured ones (in Carrier and Wei, arXiv:cond-mat/0403409), while its gaps are usually too narrow, and its spin splittings have had only one test against measurement (Sakano et al., arXiv:1205.3005)."}, "notes": ["The bands, and so the gap, were made self-consistent with spin–orbit coupling, with no atom moved.", "The crystal has an inversion, which with time reversal keeps every level twofold, so no band's spins are split.", "The remaining notes are on the crystal's structure and ground state.", "The gap in r²SCAN+rVV10 is typically 20 to 30% too narrow, by our tests."], "structure": {"cell": {"a": 10.06, "c": 4.294}, "sites": [["Mg", "6h", 0.0701, 0.417, 0.25], ["Se", "6h", 0.0892, 0.6856, 0.25]], "relaxed_in": "r²SCAN+rVV10", "starting_structure": "a calculated one from the Alexandria database"}, "values": {"r²SCAN_gap_without_the_coupling_eV": 3.55, "r²SCAN_gap_with_the_coupling_eV": 3.48, "valence_top_at": "Γ", "conduction_bottom_at": "Γ", "valence_spin_splitting_meV": 0, "valence_spin_splitting_coefficient_α_eV_Å": 0, "conduction_spin_splitting_meV": 0, "conduction_spin_splitting_coefficient_α_eV_Å": 0}, "measured": ["Measured on MgSe (zincblende, F-43m): band gap 4.0 eV.", "Measured on MgSe (zinc blende, F-43m): band gap 4.05 eV (300 K)."], "ground_state": {"method": "r²SCAN+rVV10", "program": "dft", "energy_above_hull_meV_per_atom": 120, "magnetic_order": "none"}, "notes_on_the_results": {"notes": ["Without the coupling, neither edge is a threefold level that lies clear of the other bands, so no split-off energy is given.", "The remaining notes are on the crystal's structure and ground state.", "The crystal lies 120 meV per atom above another structure of this formula, a measured one (COD 9008673) in space group Fm-3m."]}, "run_times": {"this_property": ["r²SCAN single point, 2 runs (12 atoms): 7 s (54 k-points) and 11 s (144 k-points) on 4 vCPUs (AMD EPYC).", "r²SCAN single point with band energies, 2 runs (12 atoms, 54 k-points): 10 s (bands at 12 k-points) and 15 s (bands at 36 k-points) on 4 vCPUs (AMD EPYC).", "r²SCAN+SOC single point with band energies (12 atoms, 54 k-points, with a search for the band edges over many further k-points): 14 s on 16 vCPUs (AMD EPYC).", "Together these used 6.6 vCPU-minutes."]}}